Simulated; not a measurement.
{"formula": "TlCuTiTe3", "space_group": "P2_1/m", "property": "band gap under pressure", "method": {"name": "r²SCAN+rVV10, from cells of slightly less and more volume with the shape and atoms relaxed, at 0 K", "program": "dft", "known_error": "In our tests of r²SCAN on nine mostly stiff crystals without moments, the gap's dE/d ln V was on average 1.0 eV from the measured one and its dE/dP 7 meV per GPa, though a soft crystal's error per GPa can be many times that."}, "notes": ["The remaining notes are on the crystal's structure and ground state.", "The ground state's two gaps alone don't show whether spin–orbit coupling has inverted the bands.", "r²SCAN+rVV10 puts Cu's and Ag's filled d levels too high, so such a compound's gap is typically 0.6 to 1.1 eV too narrow, and can close."], "caution": "Some of these results are doubtful; see the notes after them.", "structure": {"cell": {"a": 8.504, "b": 3.973, "c": 10.364, "beta": 112.23}, "sites": [["Tl", "2e", 0.2195, 0.25, 0.2115], ["Cu", "2e", 0.4222, 0.25, 0.8994], ["Ti", "2e", 0.79, 0.25, 0.3255], ["Te", "2e", 0.4247, 0.25, 0.6509], ["Te", "2e", 0.7509, 0.25, 0.0563], ["Te", "2e", 0.9548, 0.25, 0.6222]], "relaxed_in": "r²SCAN+rVV10", "starting_structure": "a calculated one from the Materials Project"}, "values": {"gap_slope_with_pressure_meV_per_GPa": -15.7, "gap_slope_with_log_volume_eV": 0.55, "least_direct_gap_slope_with_log_volume_eV": 0.49, "hydrostatic_bulk_modulus_GPa": 34.8}, "ground_state": {"method": "r²SCAN+rVV10", "program": "dft", "energy_above_hull_meV_per_atom": 0, "band_gap_eV": 0.14, "band_gap_with_spin_orbit_eV": 0.06, "magnetic_order": "none"}, "notes_on_the_results": {"notes": ["With 1% less and more volume (steps of 0.01 in ln V), and the shape and atoms relaxed, the pressure changes by +0.36 and −0.34 GPa, which is a bulk modulus of 34.8 GPa. Each 1% of volume changes a by 0.47%, b by 0.22% and c by 0.43%, and the angles too.", "The r²SCAN+rVV10 gap changes by −5 meV when squeezed and by +6 meV when stretched, so dE/d ln V is 0.55 eV and dE/dP is −15.7 meV per GPa.", "The least direct gap changes by −5 meV when squeezed and by +5 meV when stretched, so its dE/d ln V is 0.49 eV and its dE/dP is −14.0 meV per GPa.", "A slope of under 1 eV in the volume is within the method's error, so even its sign is unsure.", "Spin–orbit coupling more than halves the gap in r²SCAN+rVV10, so these values, which leave it out, may be far off."]}, "run_times": {"this_property": ["r²SCAN+rVV10 relaxation in a fixed cell, 9 runs (12 atoms, 120 k-points): from 14 s (1 step) to 36 s (6 steps) on 16 vCPUs (AMD EPYC), summing to 3.4 min.", "r²SCAN+rVV10 single point with band energies, 3 runs (12 atoms, 72 k-points, bands at 144 k-points): 13 to 19 s each on 16 vCPUs (AMD EPYC), summing to 49 s.", "Together these used 68 vCPU-minutes."]}}